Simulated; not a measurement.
{"formula": "LaTiF6", "space_group": "Immm", "property": "relaxed structure and formation energy", "method": {"name": "r²SCAN+U (U = 1.4 eV on Ti)", "program": "dft", "known_error": "On oxides and halides with a U in our tests, it missed measured formation enthalpies by 0.03 eV per atom and volumes by 1% on average. Its competing phases and elements may have used any of our builds. Put on one zero, their energies agreed within 0.13 meV per atom in nine of ten, but about one magnetic run in fifty ended in another state."}, "notes": ["A learned potential took the relaxation's first steps, and DFT finished it. No distortion of lower symmetry was looked for, except any that an order of spins or orbitals brings, so the crystal may be unstable against one.", "The hull is built from a list of measured and predicted phases of these elements, in the same method. Most of those were relaxed by a learned potential and then loosely by DFT, which in a few left the potential's cell as it was.", "The energies of the metals with a U, and of O₂, F₂ and Cl₂, each have a shift that is fitted to measured formation enthalpies.", "In our tests on fluorides of Cr and Co, the method favoured the metal's higher valence by about 0.2 eV per metal atom, which bears on the energy above the hull.", "A label such as F1 counts that element's sites, in the structure's order.", "The formation energy is relative to double hcp La, Ti's fitted energy and F₂'s fitted energy.", "Our list of phases has no other structure of this formula, so none was compared.", "In our tests on five chlorides and bromides, the gap in r²SCAN with a U was up to 1.5 eV too narrow. We have tested no fluoride, whose gap may be several eV too narrow.", "r²SCAN+U can choose the wrong magnetic order, or give one to a crystal that really has none.", "A U can give moments to a compound with one d electron that really has none, as it does the metal SrVO₃, and VO₂, whose ions really pair.", "With a U, an order of the d orbitals can distort a crystal far more than it really does."], "caution": "Some of these results are doubtful; see the notes after them.", "values": {"formation_energy_eV_per_atom": -4.004, "energy_above_hull_meV_per_atom": 99, "band_gap_eV": 1.85, "gap_is_direct": false, "least_direct_gap_eV": 1.87, "density_g_per_cm3": 3.11, "volume_Å3_per_atom": 20.05, "magnetic_order": "ferromagnetic", "kind_of_order_is_decided_in_this_method": false, "net_moment_μB_per_formula_unit": 1.0, "dimensions_of_bonding": 3, "is_polar": false, "nearest_neighbours_Å": {"Ti–F": 1.97, "La–F": 2.32}, "neighbours": {"La": "6 F (2 at 2.32 and 4 at 2.34 Å) [LaF₆ octahedron]", "Ti": "6 F (4 at 1.97 and 2 at 2.00 Å) [TiF₆ octahedron]", "F1": "1 Ti at 2.00 Å and 1 La at 2.32 Å", "F2": "1 Ti at 1.97 Å and 1 La at 2.34 Å"}, "lowest_mixture_of_other_formulas": [{"formula": "LaF3", "space_group": "P-3c1", "share_of_atoms": 0.5, "formation_energy_eV_per_atom": -4.524, "structure_is_from": "the Materials Project"}, {"formula": "TiF3", "space_group": "C2/c", "share_of_atoms": 0.5, "formation_energy_eV_per_atom": -3.682, "structure_is_from": "the Materials Project"}], "energy_above_that_mixture_meV_per_atom": 99}, "structure": {"cell": {"a": 6.021, "b": 6.168, "c": 8.638}, "sites": [["La", "2a", 0, 0, 0], ["Ti", "2c", 0.5, 0.5, 0], ["F", "4i", 0, 0, 0.2683], ["F", "8n", 0.2746, 0.269, 0]], "relaxed_in": "r²SCAN+U (U = 1.4 eV on Ti)", "before_relaxation": {"source": "a calculated one from the Alexandria database", "space_group": "Fm-3m", "cell": {"a": 8.648}, "sites": [["La", "4a", 0, 0, 0], ["Ti", "4b", 0.5, 0.5, 0.5], ["F", "24e", 0.2703, 0, 0]]}}, "notes_on_the_results": {"notes": ["Another state ties with parallel spins, which are shown by convention.", "The lowest orders that were compared lie within 1 meV per magnetic atom of each other, so in this method the crystal would order only below about 10 K, if at all, unless other pairs of spins couple more strongly.", "The crystal's relaxation began in space group Fm-3m with 8 atoms in the primitive cell, and didn't keep that symmetry.", "Through its 6 F, La shares corners with 6 Ti. Through its 6 F, Ti shares corners with 6 La.", "The magnetic order is undecided, since the lowest states are too close to rank with confidence.", "The gap depends on the order: in r²SCAN+U and on the same k-points, another state, with opposed spins and no net moment, has a gap that is 0.06 eV wider.", "Occupations of the d shells' natural orbitals, out of 1 for each spin, with U = 1.4 eV on Ti: Ti, majority 0.98, 0.19, 0.17, 0.09 × 2 and minority 0.17, 0.16, 0.08 × 2, 0.06.", "The electrons with a U may settle in several states, and this is the lowest that a search found in this cell. The orbitals with a U have less symmetry than the starting structure, and the atoms were free to follow.", "The band gap is indirect, from the zone-boundary point k = (0, 0, 1) to Γ. Both edges of the gap belong to the majority spin. The least direct gap within one spin lies at the zone-boundary point k = (0, 0, 1). Here k is in the reciprocal axes of the conventional cell."]}, "run_times": {"relaxation_and_ground_state": ["The learned potential PET-MAD, first guess at the structure, which DFT may not use (8 atoms): 12 s on 4 vCPUs (AMD EPYC).", "r²SCAN+U single point (8 atoms, 4×4×4 k-mesh, spin-polarised): 8 s on 4 vCPUs (AMD EPYC).", "r²SCAN+U search for the lowest filling of the orbitals, 3 runs (8 atoms, 16 k-points, spin-polarised, light settings): 6 to 47 s each on 4 vCPUs (AMD EPYC), summing to 94 s.", "r²SCAN+U single point, 15 runs: from 5 s (8 atoms, 48 k-points, light settings) to 13 s (16 atoms, 24 k-points, spin-polarised, light settings) on 4 vCPUs (AMD EPYC), summing to 2.2 min.", "r²SCAN+U relaxation, 3 runs (8 atoms, 4×4×4 k-mesh, spin-polarised): from 20 s (6 steps) to 25 s (5 steps) on 4 vCPUs (AMD EPYC), summing to 68 s.", "r²SCAN+U relaxation, 2 runs (spin-polarised, 2 steps): 11 s (8 atoms, 6×6×6 k-mesh) and 13 s (16 atoms, 108 k-points) on 16 vCPUs (AMD EPYC).", "r²SCAN+U single point with band energies (8 atoms, 6×6×6 k-mesh, bands at 92 k-points, spin-polarised): 8 s on 16 vCPUs (AMD EPYC).", "r²SCAN+U single point with band energies (8 atoms, 6×6×6 k-mesh, bands at 23 k-points, spin-polarised): 16 s on 4 vCPUs (AMD EPYC).", "Together these used 31 vCPU-minutes."]}}